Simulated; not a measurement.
{"material": "Hf₂Au on diamond(001)", "family": "contacts to diamond", "design": {"semiconductor": "diamond", "face": "(001)", "contact": "Hf2Au", "termination": null}, "name": "Hf₂Au on diamond(001)", "semiconductor": "diamond", "semiconductor_face": "(001)", "contact": "Hf2Au", "contact_structure": "relaxed from COD 1510176", "contact_space_group": "I4/mmm", "spin": "none, so any magnetic order is left out", "terminating_element": null, "segregated_element": null, "method": "Periodic cells of alternating semiconductor and contact, each with two interfaces and its own orientation of the contact, which takes the strain. The learned potential PET-MAD chose each cell's endings and arrangement. Our DFT code then relaxed all but the semiconductor's middle in r²SCAN (PAW, 480 eV). A barrier joins r²SCAN's Fermi level to the bulk's HSE06 band edges through the electrostatic potential in that middle, with spin–orbit coupling in the valence edge. It and the interface energy are means of the cell's two interfaces. The interface energy is against the bulk semiconductor and the strained contact, whose strain energy is the learned potential's, at the chemical potentials given, which are in the middle of any range that is left free, and against the pure element for any added atoms. That with no reservoir has each cell at the potentials that favour it least, of those that the two crystals allow. A relaxation has settled once its forces are under 0.12 eV/Å and the next step promises under 0.03 eV, or once they are under 0.35 eV/Å and two steps have gained under 0.03 eV.", "check_against_measurements": {"summary": "This method failed its comparison with measurements on such contacts. Against published hole barriers of 38 contacts on bare or terminated diamond, it was 0.62 eV off (root mean square), and 0.31 eV too high on average. The difference between two contacts or terminations was 0.66 eV off, which ties with the 0.67 eV of predicting none. Compounds and interface energies are unchecked. That comparison came before terminated faces were made to keep their order, and a rerun of most of those cases was no better. The calculated gap is 5.30 eV, against a measured 5.47 (as quoted by Baumann and Nemanich, Journal of Applied Physics 83, 2072, 1998). So these values are this method's, and aren't known to be a real contact's.", "properties": {}}, "notes": ["with one cell, the barrier is that of the arrangement found, and another search could give a different one", "every interface is clean and at 0 K; the search lets the outer 3 to 4 Å of each crystal mix, which for a reactive metal can take up most or all of the contact, as that may be only 11 Å thick", "the search is short and can miss the lowest arrangement, and the barriers have no image lowering or band bending", "the k-mesh is shifted to leave out the zone's centre, so states at a band's very edge aren't sampled; a negative barrier means that the Fermi level lies in the band, and its size is rough", "VASP supplied the band edges' small steps from the k-mesh to the true extrema, and the spin–orbit shift"], "electron_barrier_eV": 4.2, "hole_barrier_eV": 1.1, "hse06_band_gap_eV": 5.3, "interface_energy_J_per_m2": 3.04, "interface_energy_with_no_reservoir_J_per_m2": 3.04, "values_are": "means over the cells", "cells_without_a_result": 0, "barrier_standard_error_eV": 0.28, "barrier_standard_error_is": "from the difference between a cell's two interfaces", "chemical_potentials_against_the_elements_eV": {"C": 0.0, "Hf": -0.35, "Au": -0.69}, "cells": [{"contact_face": "(001)", "contact_strains_percent": [-1.4, -1.4], "area_angstrom2": 50.7, "formula": "C148Au15Hf30", "electron_barrier_eV": 4.2, "hole_barrier_eV": 1.1, "interface_energy_J_per_m2": 3.04, "rough_electron_barriers_at_the_semiconductors_upper_and_lower_faces_from_the_field_in_its_middle_eV": [4.48, 3.92], "k_mesh": [4, 4, 1], "largest_force_eV_per_angstrom": 0.286, "relaxation_settled": true, "thickest_mixed_layer_angstrom": 0.3, "contact_atoms": 45, "contact_atoms_over_3.6_angstrom_from_the_semiconductors": 30, "structure_from_the_learned_potential": {"lattice_angstrom": [[5.035, 5.035, 0.0], [-5.035, 5.035, 0.0], [-4.212, -0.508, 34.541]], "species": ["Au", "Au", "Au", "Au", "Au", "Hf", "Hf", "Hf", "Hf", "C", "Hf", "C", "C", "C", "C", "C", "C", "C", "C", "C", "C", "C", "C", "C", "C", "C", "C", "C", "C", "C", "C", "C", "C", "C", "C", "C", "C", "C", "C", "C", "C", "C", "C", "C", "C", "C", "C", "C", "C", "C", "C", "C", "C", "C", "C", "C", "C", "C", "C", "C", "C", "C", "C", "C", "C", "C", "C", "C", "C", "C", "C", "C", "C", "C", "C", "C", "C", "C", "C", "C", "C", "C", "C", "C", "C", "C", "C", "C", "C", "C", "C", "C", "C", "C", "C", "C", "C", "C", "C", "C", "C", "C", "C", "C", "C", "C", "C", "C", "C", "C", "C", "C", "C", "C", "C", "C", "C", "C", "C", "C", "C", "C", "C", "C", "C", "C", "C", "C", "C", "C", "C", "C", "C", "C", "C", "C", "C", "C", "C", "C", "C", "C", "C", "C", "C", "C", "C", "C", "C", "C", "C", "C", "C", "C", "C", "C", "C", "C", "Hf", "Hf", "Hf", "Hf", "Hf", "Au", "Au", "Au", "Au", "Au", "Hf", "Hf", "Hf", "Hf", "Hf", "Hf", "Hf", "Hf", "Hf", "Hf", "Au", "Au", "Au", "Au", "Au", "Hf", "Hf", "Hf", "Hf", "Hf", "Hf", "Hf", "Hf", "Hf", "Hf"], "cartesian_positions_angstrom": [[1.718, 1.898, -11.662], [-1.398, 2.748, -11.614], [2.689, 4.671, -11.45], [-0.305, 5.869, -11.336], [0.59, 8.592, -11.331], [-2.472, 4.878, -9.653], [-0.239, 0.59, -9.613], [0.302, 3.782, -9.484], [2.093, 6.602, -9.393], [1.546, 1.867, -9.238], [-1.304, 7.637, -8.944], [-1.236, 2.506, -8.133], [-1.213, 5.2, -8.015], [1.278, 5.049, -8.009], [3.706, 4.813, -7.999], [1.365, 2.487, -7.943], [-3.825, 4.537, -7.944], [1.176, 7.968, -7.915], [-0.017, 2.552, -7.192], [-2.468, 2.523, -7.163], [0.014, 5.094, -7.167], [-2.499, 4.994, -7.152], [2.504, 4.985, -7.141], [-0.032, 10.014, -7.144], [0.024, 7.619, -7.049], [2.483, 2.53, -7.038], [0.008, 1.244, -6.276], [2.532, 6.283, -6.248], [-2.527, 6.292, -6.24], [0.021, 6.339, -6.238], [-0.007, 3.803, -6.25], [-2.472, 3.77, -6.223], [2.496, 3.76, -6.183], [-0.057, 8.808, -6.163], [-1.254, 1.259, -5.366], [-1.256, 6.294, -5.348], [-3.779, 6.284, -5.353], [1.272, 6.301, -5.348], [1.241, 3.781, -5.329], [-3.778, 3.788, -5.325], [-1.24, 3.772, -5.342], [3.75, 3.779, -5.301], [-1.248, 2.512, -4.455], [1.25, 2.512, -4.453], [-1.252, 5.038, -4.455], [-3.776, 5.04, -4.447], [1.259, 5.045, -4.451], [1.265, 7.555, -4.45], [3.769, 5.04, -4.446], [-1.265, 7.548, -4.434], [0.0, 0.0, -3.561], [0.0, 2.518, -3.561], [-2.518, 2.518, -3.561], [-2.518, 5.036, -3.561], [2.518, 2.518, -3.561], [2.518, 5.036, -3.561], [0.0, 5.036, -3.561], [0.0, 7.553, -3.561], [0.0, 1.259, -2.67], [0.0, 3.777, -2.67], [-2.518, 3.777, -2.67], [-2.518, 6.294, -2.67], [2.518, 3.777, -2.67], [2.518, 6.294, -2.67], [0.0, 6.294, -2.67], [0.0, 8.812, -2.67], [-3.777, 3.777, -1.78], [1.259, 1.259, -1.78], [3.777, 6.294, -1.78], [-1.259, 3.777, -1.78], [-1.259, 6.294, -1.78], [3.777, 3.777, -1.78], [1.259, 3.777, -1.78], [1.259, 6.294, -1.78], [-3.777, 5.036, -0.89], [1.259, 2.518, -0.89], [-1.259, 2.518, -0.89], [-1.259, 5.036, -0.89], [-1.259, 7.553, -0.89], [3.777, 5.036, -0.89], [1.259, 5.036, -0.89], [1.259, 7.553, -0.89], [-2.518, 2.518, 0.0], [-2.518, 5.036, 0.0], [0.0, 0.0, 0.0], [0.0, 2.518, 0.0], [0.0, 5.036, 0.0], [0.0, 7.553, 0.0], [2.518, 2.518, 0.0], [2.518, 5.036, 0.0], [-2.518, 3.777, 0.89], [-2.518, 6.294, 0.89], [0.0, 1.259, 0.89], [0.0, 3.777, 0.89], [0.0, 6.294, 0.89], [0.0, 8.812, 0.89], [2.518, 3.777, 0.89], [2.518, 6.294, 0.89], [3.777, 6.294, 1.78], [-1.259, 3.777, 1.78], [-3.777, 3.777, 1.78], [1.259, 1.259, 1.78], [1.259, 3.777, 1.78], [1.259, 6.294, 1.78], [-1.259, 6.294, 1.78], [3.777, 3.777, 1.78], [-1.259, 2.518, 2.67], [-1.259, 5.036, 2.67], [-3.777, 5.036, 2.67], [1.259, 2.518, 2.67], [1.259, 5.036, 2.67], [1.259, 7.553, 2.67], [-1.259, 7.553, 2.67], [3.777, 5.036, 2.67], [0.0, 0.0, 3.561], [0.0, 2.518, 3.561], [-2.518, 2.518, 3.561], [-2.518, 5.036, 3.561], [2.518, 2.518, 3.561], [2.518, 5.036, 3.561], [0.0, 5.036, 3.561], [0.0, 7.553, 3.561], [0.002, 8.81, 4.413], [0.004, 3.78, 4.431], [-2.513, 3.77, 4.442], [2.517, 3.776, 4.438], [2.533, 6.296, 4.462], [-2.516, 6.287, 4.465], [0.003, 1.266, 4.485], [0.01, 6.291, 4.483], [-1.232, 8.819, 5.283], [1.237, 8.804, 5.289], [1.238, 3.775, 5.314], [-1.232, 3.78, 5.312], [3.753, 6.303, 5.379], [1.3, 6.284, 5.375], [-1.283, 6.298, 5.388], [-3.743, 6.29, 5.382], [-3.755, 4.976, 6.217], [3.769, 5.01, 6.213], [-1.278, 7.616, 6.216], [1.272, 7.576, 6.215], [1.288, 4.989, 6.253], [-1.278, 2.568, 6.257], [-1.276, 4.985, 6.273], [1.281, 2.565, 6.266], [2.535, 4.658, 7.076], [-2.532, 2.898, 7.081], [0.015, 10.053, 7.102], [-0.011, 7.572, 7.1], [-2.552, 4.672, 7.123], [2.549, 2.88, 7.125], [0.027, 5.015, 7.169], [-0.015, 2.538, 7.165], [-0.012, 8.816, 7.94], [0.066, 1.191, 7.964], [-0.051, 6.366, 7.972], [0.02, 3.774, 8.034], [-2.547, 6.277, 8.882], [3.367, 4.425, 9.094], [1.59, 8.103, 9.099], [-0.457, 2.335, 9.58], [0.383, 5.2, 9.604], [-1.817, 4.414, 11.102], [1.717, 3.105, 11.133], [-4.564, 5.214, 11.243], [-0.564, 7.35, 11.239], [2.498, 6.262, 11.247], [-0.517, 2.284, 13.123], [3.491, 4.28, 13.155], [-2.552, 6.272, 13.185], [1.471, 8.267, 13.144], [0.444, 5.24, 13.13], [-1.55, 4.248, 15.222], [2.486, 6.277, 15.204], [1.468, 3.26, 15.222], [-4.572, 5.278, 15.214], [-0.53, 7.274, 15.218], [-2.545, 6.278, 17.141], [1.468, 8.285, 17.146], [0.467, 5.278, 17.138], [-0.54, 2.25, 17.164], [3.491, 4.256, 17.121], [-1.532, 4.269, 19.068], [2.466, 6.278, 19.047], [1.501, 3.256, 19.07], [-4.579, 5.26, 19.052], [-0.543, 7.278, 19.115], [-2.569, 6.24, 21.144], [1.461, 8.346, 21.127], [0.491, 5.225, 21.183], [-0.507, 2.239, 21.088], [3.47, 4.285, 21.175]]}, "structure_relaxed_in_r2scan": {"lattice_angstrom": [[5.035, 5.035, 0.0], [-5.035, 5.035, 0.0], [-4.188, -0.547, 34.524]], "species": ["Au", "Au", "Au", "Au", "Au", "Hf", "Hf", "Hf", "Hf", "C", "Hf", "C", "C", "C", "C", "C", "C", "C", "C", "C", "C", "C", "C", "C", "C", "C", "C", "C", "C", "C", "C", "C", "C", "C", "C", "C", "C", "C", "C", "C", "C", "C", "C", "C", "C", "C", "C", "C", "C", "C", "C", "C", "C", "C", "C", "C", "C", "C", "C", "C", "C", "C", "C", "C", "C", "C", "C", "C", "C", "C", "C", "C", "C", "C", "C", "C", "C", "C", "C", "C", "C", "C", "C", "C", "C", "C", "C", "C", "C", "C", "C", "C", "C", "C", "C", "C", "C", "C", "C", "C", "C", "C", "C", "C", "C", "C", "C", "C", "C", "C", "C", "C", "C", "C", "C", "C", "C", "C", "C", "C", "C", "C", "C", "C", "C", "C", "C", "C", "C", "C", "C", "C", "C", "C", "C", "C", "C", "C", "C", "C", "C", "C", "C", "C", "C", "C", "C", "C", "C", "C", "C", "C", "C", "C", "C", "C", "C", "C", "Hf", "Hf", "Hf", "Hf", "Hf", "Au", "Au", "Au", "Au", "Au", "Hf", "Hf", "Hf", "Hf", "Hf", "Hf", "Hf", "Hf", "Hf", "Hf", "Au", "Au", "Au", "Au", "Au", "Hf", "Hf", "Hf", "Hf", "Hf", "Hf", "Hf", "Hf", "Hf", "Hf"], "cartesian_positions_angstrom": [[1.684, 2.014, -11.62], [-1.435, 2.778, -11.637], [2.616, 4.792, -11.544], [-0.307, 5.89, -11.364], [0.626, 8.679, -11.474], [-2.507, 4.926, -9.678], [-0.252, 0.593, -9.692], [0.239, 3.83, -9.452], [2.1, 6.62, -9.393], [1.488, 1.861, -9.251], [-1.231, 7.613, -8.959], [-1.247, 2.497, -8.082], [-1.223, 5.14, -8.021], [1.28, 5.05, -8.003], [3.734, 4.918, -7.995], [1.358, 2.488, -7.974], [-3.831, 4.558, -7.946], [1.184, 7.987, -7.926], [-0.006, 2.537, -7.191], [-2.482, 2.53, -7.161], [0.012, 5.07, -7.158], [-2.506, 4.985, -7.149], [2.508, 4.998, -7.137], [-0.031, 10.022, -7.122], [0.025, 7.621, -7.067], [2.492, 2.517, -7.079], [0.012, 1.242, -6.266], [2.526, 6.292, -6.247], [-2.524, 6.281, -6.257], [0.018, 6.334, -6.248], [-0.004, 3.784, -6.244], [-2.478, 3.766, -6.219], [2.508, 3.752, -6.199], [-0.046, 8.807, -6.168], [-1.252, 1.255, -5.357], [-1.256, 6.292, -5.361], [-3.782, 6.287, -5.358], [1.268, 6.297, -5.349], [1.249, 3.776, -5.338], [-3.772, 3.784, -5.328], [-1.242, 3.777, -5.338], [3.759, 3.778, -5.309], [-1.252, 2.515, -4.456], [1.254, 2.511, -4.455], [-1.252, 5.042, -4.454], [-3.773, 5.037, -4.448], [1.256, 5.037, -4.453], [1.263, 7.555, -4.451], [3.771, 5.035, -4.441], [-1.267, 7.547, -4.446], [0.0, 0.0, -3.561], [0.0, 2.518, -3.561], [-2.518, 2.518, -3.561], [-2.518, 5.036, -3.561], [2.518, 2.518, -3.561], [2.518, 5.036, -3.561], [0.0, 5.036, -3.561], [0.0, 7.553, -3.561], [0.0, 1.259, -2.67], [0.0, 3.777, -2.67], [-2.518, 3.777, -2.67], [-2.518, 6.294, -2.67], [2.518, 3.777, -2.67], [2.518, 6.294, -2.67], [0.0, 6.294, -2.67], [0.0, 8.812, -2.67], [-3.777, 3.777, -1.78], [1.259, 1.259, -1.78], [3.777, 6.294, -1.78], [-1.259, 3.777, -1.78], [-1.259, 6.294, -1.78], [3.777, 3.777, -1.78], [1.259, 3.777, -1.78], [1.259, 6.294, -1.78], [-3.777, 5.036, -0.89], [1.259, 2.518, -0.89], [-1.259, 2.518, -0.89], [-1.259, 5.036, -0.89], [-1.259, 7.553, -0.89], [3.777, 5.036, -0.89], [1.259, 5.036, -0.89], [1.259, 7.553, -0.89], [-2.518, 2.518, 0.0], [-2.518, 5.036, 0.0], [0.0, 0.0, 0.0], [0.0, 2.518, 0.0], [0.0, 5.036, 0.0], [0.0, 7.553, 0.0], [2.518, 2.518, 0.0], [2.518, 5.036, 0.0], [-2.518, 3.777, 0.89], [-2.518, 6.294, 0.89], [0.0, 1.259, 0.89], [0.0, 3.777, 0.89], [0.0, 6.294, 0.89], [0.0, 8.812, 0.89], [2.518, 3.777, 0.89], [2.518, 6.294, 0.89], [3.777, 6.294, 1.78], [-1.259, 3.777, 1.78], [-3.777, 3.777, 1.78], [1.259, 1.259, 1.78], [1.259, 3.777, 1.78], [1.259, 6.294, 1.78], [-1.259, 6.294, 1.78], [3.777, 3.777, 1.78], [-1.259, 2.518, 2.67], [-1.259, 5.036, 2.67], [-3.777, 5.036, 2.67], [1.259, 2.518, 2.67], [1.259, 5.036, 2.67], [1.259, 7.553, 2.67], [-1.259, 7.553, 2.67], [3.777, 5.036, 2.67], [0.0, 0.0, 3.561], [0.0, 2.518, 3.561], [-2.518, 2.518, 3.561], [-2.518, 5.036, 3.561], [2.518, 2.518, 3.561], [2.518, 5.036, 3.561], [0.0, 5.036, 3.561], [0.0, 7.553, 3.561], [0.003, 8.811, 4.412], [0.001, 3.776, 4.428], [-2.515, 3.777, 4.44], [2.519, 3.777, 4.438], [2.519, 6.295, 4.461], [-2.518, 6.295, 4.469], [0.003, 1.264, 4.484], [-0.001, 6.289, 4.484], [-1.23, 8.809, 5.289], [1.234, 8.81, 5.292], [1.232, 3.778, 5.315], [-1.228, 3.778, 5.317], [3.749, 6.3, 5.38], [1.289, 6.287, 5.378], [-1.288, 6.291, 5.388], [-3.748, 6.301, 5.391], [-3.764, 4.988, 6.218], [3.776, 5.0, 6.214], [-1.263, 7.598, 6.22], [1.268, 7.585, 6.219], [1.281, 4.992, 6.254], [-1.27, 2.564, 6.254], [-1.272, 4.991, 6.276], [1.279, 2.566, 6.276], [2.526, 4.638, 7.062], [-2.514, 2.917, 7.067], [0.022, 10.051, 7.092], [-0.018, 7.575, 7.098], [-2.549, 4.642, 7.118], [2.557, 2.909, 7.117], [0.024, 5.026, 7.161], [-0.013, 2.527, 7.16], [-0.012, 8.818, 7.959], [0.084, 1.174, 7.977], [-0.08, 6.377, 7.98], [0.012, 3.776, 8.028], [-2.534, 6.285, 8.855], [3.328, 4.395, 9.062], [1.655, 8.146, 9.05], [-0.389, 2.341, 9.572], [0.343, 5.205, 9.589], [-1.805, 4.387, 11.163], [1.709, 3.156, 11.217], [-4.559, 5.245, 11.323], [-0.569, 7.324, 11.319], [2.508, 6.276, 11.156], [-0.54, 2.285, 13.124], [3.493, 4.31, 13.12], [-2.55, 6.276, 13.151], [1.476, 8.254, 13.105], [0.468, 5.252, 13.13], [-1.554, 4.264, 15.226], [2.482, 6.287, 15.22], [1.482, 3.263, 15.221], [-4.569, 5.278, 15.192], [-0.531, 7.285, 15.197], [-2.548, 6.282, 17.147], [1.47, 8.296, 17.164], [0.461, 5.28, 17.14], [-0.533, 2.261, 17.147], [3.497, 4.257, 17.14], [-1.522, 4.264, 19.082], [2.473, 6.284, 19.053], [1.489, 3.265, 19.07], [-4.581, 5.275, 19.041], [-0.543, 7.286, 19.101], [-2.559, 6.25, 21.13], [1.448, 8.344, 21.128], [0.494, 5.256, 21.196], [-0.511, 2.242, 21.15], [3.479, 4.286, 21.18]]}}], "run_times": ["structure search with the learned potential PET-MAD (193 atoms): 1,413 s on 16 vCPUs (AMD EPYC).", "r²SCAN relaxation in our DFT code (193 atoms): 469 s on 16 vCPUs (AMD EPYC).", "r²SCAN single point in our DFT code (193 atoms): 656 s on 16 vCPUs (AMD EPYC)."]}